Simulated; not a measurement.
{"formula": "La6YIn", "space_group": "P4/mmm", "property": "orbital make-up of the electronic states", "method": {"name": "r²SCAN, with Löwdin's projections of the states", "program": "our DFT code", "known_error": "In our tests on 61 crystals, our DFT code and VASP agreed within 0.05 eV on a centre and 1 point on a share nine times in ten, but another choice of orbitals often changes a share by 10 to 60% of itself, and typically moves a centre by 0.1 eV, or by 0.3 for an early metal's d and 0.7 for a metal's p."}, "notes": ["Our DFT code projects the states on free atoms' orbitals, made orthogonal by Löwdin's method, and our own script averages over energy, so counts and shares are approximate."], "caution": "The crystal's structure or ground state is in some doubt; see the notes after the results.", "structure": {"cell": {"a": 5.182, "c": 10.451}, "sites": [["La", "1a", 0, 0, 0], ["La", "1b", 0, 0, 0.5], ["La", "4i", 0, 0.5, 0.2585], ["Y", "1c", 0.5, 0.5, 0], ["In", "1d", 0.5, 0.5, 0.5]], "relaxed_in": "r²SCAN", "starting_structure": "a calculated one from the Alexandria database"}, "values": {"filled_shells": null, "shares_at_the_fermi_level_percent": null}, "ground_state": {"method": "r²SCAN", "program": "our DFT code", "energy_above_hull_meV_per_atom": 27, "magnetic_order": "antiferromagnetic"}, "notes_on_the_results": {"notes": ["A run for this analysis departs from the ground state's: a moment differs by 0.38 μB. So one of the two isn't converged, or they are in different states. For that reason its figures, which follow, don't count as the crystal's values. Filled states per atom, of the shells that this analysis covers, with their centre, and in brackets their mean energies around the 10% and the 90% mark: La 5d, 2.3 electrons at −0.92 eV (−2.30 to −0.20); La 4f, 0.1 electrons at −0.61 eV (−1.52 to −0.10); Y 4d, 1.8 electrons at −0.74 eV (−1.48 to −0.16); In 5s, 1.2 electrons at −5.19 eV (−5.47 to −4.37); In 5p, 2.1 electrons at −1.26 eV (−2.06 to −0.39). Energies are from the Fermi level, and states are counted down to −12 eV, or −17 for La 5d, Y 4d, In 5s and In 5p. A shell may have gaps between its marks, and a little weight in a distant band can pull either one far out. The d shells of La and Y are wide enough to take in part of their neighbours' states, so their counts can be too high. The f shell of La is empty in the free atom, so what is counted in it is mixed in from other states, and depends much on the projection.", "A run for this analysis departs from the ground state's: a moment differs by 0.38 μB. So one of the two isn't converged, or they are in different states. For that reason its figures, which follow, don't count as the crystal's values. States at the Fermi level, per eV and per atom of each element: La 5d 0.928, La 4f 0.089, Y 4d 0.815, In 5s 0.029 and In 5p 0.309. So the states there are 70% La 5d, 7% La 4f, 10% Y 4d, 4% In 5p and 8% in other orbitals. The d shells of La and Y are wide enough to take in part of their neighbours' states, so their shares can be too high. The f shell of La is empty in the free atom, so its share depends much on the projection. All the states, of both spins, per eV and atom: 0.990 at the Fermi level. Below it they average 1.249 over 0.3 eV and 1.412 over 1.5 eV, and above it 1.350 and 1.623. Within 1.5 eV of the Fermi level, and averaged over about 0.1 eV, that density is highest (1.94) at +1.00 eV. It is lowest (0.99) at the Fermi level.", "The remaining notes are on the crystal's structure and ground state.", "Only some starts reach its moments, and DFT often gives such a metal moments that the real one lacks, so this one's may not be real."]}, "run_times": {"this_property": ["Our DFT code, r²SCAN single point with density of states, 4 runs (16 atoms, 10×10×10 k-mesh for the density of states, spin-polarised): from 95 s (5×5×5 k-mesh) to 3.0 min (8×8×8 k-mesh) on 16 vCPUs, summing to 10 min."]}}